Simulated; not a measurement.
{"step": "N• + H₂ → N–H + H", "site": "a dangling bond on N, backed by two Ga and one Al", "place": "0.9 Å into the Al₀.₂₅Ga₀.₇₅N from interface 2, the N face, (000-1), of Al₀.₂₅Ga₀.₇₅N under Si₃N₄", "stack": "Si₃N₄ on the polar faces of Al₀.₂₅Ga₀.₇₅N", "series": ["the step X• + H₂ → X–H + H (X is the site's own atom), at the dangling bonds in a stack of Si₃N₄ on the polar faces of Al₀.₂₅Ga₀.₇₅N", "X• + H₂ → X–H + H (X is the site's own atom), at the dangling bond that H163 leaves in a stack of Si₃N₄ on the polar faces of Al₀.₂₅Ga₀.₇₅N, and in stacks of the same bonding, by the channel's share of Al"], "model": "The clean cell has 292 atoms and is 11.5 × 11.5 Å in the plane. It repeats 12 Å of Al₀.₂₅Ga₀.₇₅N and 11 Å of amorphous Si₃N₄, with no vacuum. In the plane the Al₀.₂₅Ga₀.₇₅N has r²SCAN's lattice constant of GaN (a = 3.184 Å). About a quarter of each plane's cations are Al, at random, but its band edges are an ordered alloy's. The film is one small network of about 3.0 g/cm³, which stands in for the glass. 10% of its atoms are H, which its band edges and permittivity leave out. Interface 1 has ten Ga–N and three Al–N bonds to the film. Interface 2 has seven N–Si bonds to the film, with three threefold N atoms left unbonded to it. Both faces' bonding was chosen by counting electrons, to fill every bond and to offset the crystal's polarisation. In r²SCAN the highest filled level, which lies mostly on N in the film, is 0.5 eV over the channel's valence edge. The cell has one twofold N atom, five fourfold N atoms and one fivefold Si atom. The cell has the bonds of a model of Si₃N₄ on the polar faces of GaN. That is one of 48 networks that were annealed by switching bonds under a model of springs, with 21 H atoms on chosen sorts of site. The learned potential PET-MAD relaxed the lowest, and r²SCAN chose among eight for a low energy, a clean gap, a small field in the channel and a usual density. The cell was aged until 47 anneals and pushes with PET-MAD proposed nothing that r²SCAN put 0.01 eV lower. r²SCAN then relaxed its atoms and its period. A real interface has many local structures, and this is only one.", "method": "Plane-wave PAW DFT in our DFT code, with waves that fade out about a cutoff of 510 eV and end at 561, the one k-point (¼, ¼, ¼) and 0.01 eV of Gaussian smearing. A model of springs sketched routes for this step, with its possible partners and the sides from which they meet. PET-MAD and another learned potential followed those, and proposed 3 routes. The meta-GGA r²SCAN took a single point at each one's top, and relaxed the ends of each, with all atoms free in a fixed lattice. It ran a climbing-image nudged elastic band of five inner images on 1 of them. The screened hybrid HSE06 then relaxed that route's ends and band again. The values in the double range-separated hybrid HISS and the long-range corrected hybrid LC-ωPBE are single points on HSE06's structures. The values in r²SCAN+rVV10 and the GGA RPBE are single points on r²SCAN's structures. The periodic images of each stage's fitted dipole are removed by this study's own model of layered dielectrics. Every functional's start, top and end were solved with a search for lower electronic states. This is one step at one site of one model, and another mechanism can be lower. The energies have no vibrations, tunnelling or temperature.", "known_errors": "Against 10 measured activation energies of H₂'s reaction with dangling bonds and of the H's loss, with zero-point terms, HSE06 was 0.35 eV off on average (16% of their size). That missed our marks, but beat predicting no change between like cases. The others' mean misses were: HISS 0.36 eV (17%), r²SCAN 0.39 eV (18%). At the Si and Ge of a channel, its barriers counted from H₂ in the gas were on average 0.33 eV too low (21%), and its energies to free an H atom 0.48 eV too high (18%). Some of the measured barriers count from H₂ dissolved in the oxide, which could move that first error by 0.1 eV (6%) either way. Those are all in Si, SiGe, SiC or SiO₂, and no other material's, passivant's or step's energy was checked. In 162 cases drawn at random, a wider search from another seed found a top over 0.1 eV lower in r²SCAN for 11, by up to 1.05 eV (65% of its barrier). In 124 cases, VASP's r²SCAN barrier on the same structures differed by 0.01 eV on average (0.9%). A site alone was relaxed once from the clean stack's structure, with no search for lower forms. ", "notes": ["In HSE06 and r²SCAN the H that is given off ends bonded to Si230, and not as a free atom.", "In HSE06 the program warned that an end may lie above its minimum, which would make the barrier from it too low.", "In HSE06 the path passes a well of at least 0.34 eV, so it is more than one step, and only one of its tops was climbed.", "In HSE06 the path dips at least 0.18 eV under its end on that side of the top, so the barrier from that dip is higher."], "conventions": "The reaction energy is the end's less the start's. Each is this route's own local minimum, with the reactants or the products side by side, and their lowest form can lie well under it. Atoms keep their numbers in the clean stack, but for added ones and the site's own H, which follow those, and z runs across the layers. Each near atom is given in one periodic image, so a bond may cross the cell's edge. An IAO charge is an atom's charge in our DFT code's intrinsic atomic orbitals.", "bonds_in_HSE06": {"broken": ["H293–H294"], "formed": ["N11–H293", "Si230–H294"]}, "barrier_eV": {"HSE06": 0.25, "HISS": 0.35, "LC-ωPBE": 0.37, "r²SCAN": 0.25, "r²SCAN+rVV10": 0.25, "RPBE": 0.23}, "reverse_barrier_eV": {"HSE06": 0.92, "HISS": 0.91, "LC-ωPBE": 0.93, "r²SCAN": 0.83, "r²SCAN+rVV10": 0.82, "RPBE": 0.84}, "reaction_energy_eV": {"HSE06": -0.67, "HISS": -0.56, "LC-ωPBE": -0.56, "r²SCAN": -0.58, "r²SCAN+rVV10": -0.58, "RPBE": -0.61}, "eV over the neutral dangling bond alone and H₂ in the gas": {"start": {"HSE06": 0.18, "HISS": 0.12, "LC-ωPBE": 0.14, "r²SCAN": 0.11, "r²SCAN+rVV10": -0.01, "RPBE": 0.48}, "top": {"HSE06": 0.43, "HISS": 0.47, "LC-ωPBE": 0.5, "r²SCAN": 0.36, "r²SCAN+rVV10": 0.24, "RPBE": 0.71}, "end": {"HSE06": -0.49, "HISS": -0.44, "LC-ωPBE": -0.43, "r²SCAN": -0.47, "r²SCAN+rVV10": -0.59, "RPBE": -0.13}}, "eV over the neutral passivated site alone and a free H atom": {"start": {"HSE06": 0.53, "HISS": 0.51, "LC-ωPBE": 0.58, "r²SCAN": 0.25, "r²SCAN+rVV10": 0.17, "RPBE": 0.48}, "top": {"HSE06": 0.78, "HISS": 0.86, "LC-ωPBE": 0.95, "r²SCAN": 0.5, "r²SCAN+rVV10": 0.42, "RPBE": 0.7}, "end": {"HSE06": -0.14, "HISS": -0.05, "LC-ωPBE": 0.02, "r²SCAN": -0.33, "r²SCAN+rVV10": -0.4, "RPBE": -0.14}}, "reaction_energy_between_the_separated_parts_eV": {"HSE06": -0.35, "HISS": -0.39, "LC-ωPBE": -0.45, "r²SCAN": -0.14, "r²SCAN+rVV10": -0.18, "RPBE": 0.0}, "agreement_of_the_functionals": {"spread_of_the_barrier": "0.14 eV, or 56% of HSE06's barrier", "all_give_the_reaction_energy_one_sign": true}, "paths": {"HSE06": {"distance_along_it_angstrom": [0.0, 1.88, 3.12, 4.76, 6.68, 8.28, 9.68], "uncorrected_energy_eV": [0.0, 0.25, -0.37, -0.85, -0.51, -0.59, -0.67], "lengths_angstrom": {"N11–H293": [2.86, 1.5, 1.02, 1.02, 1.02, 1.02, 1.02], "Si230–H294": [5.25, 4.58, 4.8, 5.34, 3.87, 2.66, 1.62], "H293–H294": [0.75, 0.81, 2.0, 2.15, 1.62, 1.89, 2.75]}}, "r²SCAN": {"distance_along_it_angstrom": [0.0, 1.0, 2.28, 3.06, 4.06, 5.48, 6.81], "uncorrected_energy_eV": [0.0, 0.07, 0.25, -0.27, -0.4, -0.35, -0.58], "lengths_angstrom": {"N11–H293": [2.86, 2.31, 1.49, 1.03, 1.02, 1.02, 1.02], "Si230–H294": [5.26, 5.45, 4.63, 4.65, 3.91, 2.81, 1.62], "H293–H294": [0.75, 0.74, 0.83, 1.73, 1.63, 1.84, 2.76]}}}, "hydrogen's_vibrations_in_r²SCAN": {"moving_atoms_with_all_others_held": ["H293", "H294"], "harmonic_modes_per_cm": {"start": [314, 334, 409, 441, 518, 4332], "top": ["518i", 341, 425, 812, 889, 2644], "end": [690, 891, 920, 966, 1500, 3301], "H₂ in the gas": [4437]}, "zero_point_energy_to_add_eV": {"barrier": {"H": -0.077, "D": -0.054}, "top_over_H₂_in_the_gas": {"H": 0.04, "D": 0.03}, "reverse_barrier": {"H": -0.196, "D": -0.138}, "reaction_energy": {"H": 0.119, "D": 0.084}}}, "rates": {"about": "Estimates as (kT/h) exp(−barrier/kT), with any zero-point term above, and with no entropy or tunnelling. They are for atoms that already lie as at that end, so the supply of a reactant isn't in them. A barrier under 0.15 eV has none, nor has a path with no top between its ends, or an end that is held or that lies over a dip. The isotope ratio is from the harmonic partition functions of the modes above. An error of 0.1 eV is a factor of 18 at 125 °C, and of 6 at 400 °C.", "forward at 125 °C": {"log10_per_second": {"HSE06": 10.7, "HISS": 9.5, "LC-ωPBE": 9.2, "r²SCAN": 10.7, "r²SCAN+rVV10": 10.7, "RPBE": 11.0}, "spread_in_decades": 1.8, "rate_over_that_with_D_for_every_moving_H": 2.8}, "forward at 400 °C": {"log10_per_second": {"HSE06": 11.9, "HISS": 11.1, "LC-ωPBE": 11.0, "r²SCAN": 11.9, "r²SCAN+rVV10": 11.9, "RPBE": 12.0}, "spread_in_decades": 1.0, "rate_over_that_with_D_for_every_moving_H": 2.2}, "reverse at 125 °C": {"log10_per_second": {"r²SCAN": 4.9, "r²SCAN+rVV10": 5.0, "RPBE": 4.8}, "spread_in_decades": 0.2, "rate_over_that_with_D_for_every_moving_H": 4.3}, "reverse at 400 °C": {"log10_per_second": {"r²SCAN": 8.4, "r²SCAN+rVV10": 8.5, "RPBE": 8.3}, "spread_in_decades": 0.2, "rate_over_that_with_D_for_every_moving_H": 2.3}}, "electrons_in_HSE06": {"gap of Al₀.₂₅Ga₀.₇₅N, eV": 3.72, "start": {"iao_charges": {"H293": 0.01, "H294": -0.01, "N11": -0.63}, "hirshfeld_spins": {"N11": 0.74}, "localised orbitals over the valence edge of Al₀.₂₅Ga₀.₇₅N": [{"eV": 2.11, "spin": "down", "filling": 0.0, "largest_shares": {"N11": 0.67}}]}, "top": {"iao_charges": {"H293": 0.06, "H294": 0.06, "N11": -0.72}, "hirshfeld_spins": {"N11": 0.54, "H294": 0.18}, "localised orbitals over the valence edge of Al₀.₂₅Ga₀.₇₅N": [{"eV": 2.36, "spin": "down", "filling": 0.0, "largest_shares": {"N11": 0.45, "H294": 0.21, "H293": 0.09}}]}, "end": {"iao_charges": {"H293": 0.32, "H294": -0.13, "N11": -0.88}, "hirshfeld_spins": {"N173": 0.5, "H294": 0.18, "Si230": 0.08}, "localised orbitals over the valence edge of Al₀.₂₅Ga₀.₇₅N": [{"eV": 3.08, "spin": "down", "filling": 0.0, "largest_shares": {"N173": 0.43, "H294": 0.23}}]}}, "ends_in_HSE06": {"start": [{"atom": "H293", "bonds_angstrom": {"H294": 0.746}}, {"atom": "H294", "bonds_angstrom": {"H293": 0.746}}, {"atom": "N11", "bonds_angstrom": {"Al23": 1.895, "Ga27": 1.92, "Ga24": 1.927}, "bond_angles_degrees": [113.3, 115.5, 119.9]}], "end": [{"atom": "H293", "bonds_angstrom": {"N11": 1.021}}, {"atom": "H294", "bonds_angstrom": {"Si230": 1.618}}, {"atom": "N11", "bonds_angstrom": {"H293": 1.021, "Al23": 1.917, "Ga27": 1.945, "Ga24": 1.951}, "bond_angles_degrees": [106.7, 106.8, 108.9, 109.0, 110.7, 114.3]}]}, "near_atoms_in_HSE06_angstrom": {"start": {"H294": [-0.76, -0.22, -0.18], "H293": [-1.01, -0.86, 0.12], "H168": [1.19, -1.66, -0.2], "N11": [0.63, 0.01, 2.29], "N271": [0.57, 0.12, -2.51], "N256": [-1.17, 2.1, -1.11], "N263": [1.22, 2.35, -0.37], "H164": [-2.43, 0.86, 1.0], "Si222": [0.47, 1.94, -1.97], "Ga24": [-0.73, 1.32, 2.67], "Al23": [0.14, -1.79, 2.63], "Si227": [-0.05, -1.53, -2.95], "N6": [-2.5, 0.88, 2.02], "Si167": [1.46, -3.06, 0.18], "N5": [-1.53, -2.23, 2.14], "N288": [-1.76, -1.95, -2.5], "Ga27": [2.4, 0.62, 2.71], "H161": [2.67, 2.3, 1.18], "Si212": [2.18, 0.32, -3.05], "H174": [3.64, -0.49, 1.07], "Si204": [2.95, 2.28, -0.85], "N175": [-3.63, -0.45, -1.23], "Ga21": [-2.83, -0.97, 2.55], "N173": [3.89, 0.94, -0.44], "N252": [3.18, -0.95, -2.52], "N13": [3.69, -0.65, 2.08], "Si230": [4.37, -0.43, -1.3], "N248": [3.04, -3.5, -0.58], "N39": [-0.73, 1.31, 4.6], "N38": [0.2, -1.71, 4.56], "N42": [2.34, 0.59, 4.63], "Al56": [0.6, 0.06, 5.17], "N246": [5.22, -1.78, -0.4]}, "top, those over 0.1 Å from the start": {"H294": [0.0, 0.0, 0.0], "H293": [0.3, 0.0, 0.76]}, "end, those over 0.1 Å from the start": {"H294": [2.99, -0.58, -0.28], "H293": [0.67, 0.05, 1.06], "N11": [0.64, 0.01, 2.08], "H174": [3.63, -0.64, 1.11], "Si204": [2.91, 2.41, -0.9], "N173": [4.0, 1.12, -0.51], "Si230": [4.28, -0.47, -1.25]}}, "run_times": ["r²SCAN relaxation in our DFT code (292 atoms): 58 s on 16 vCPUs (AMD EPYC).", "r²SCAN single point with a search for lower states in our DFT code, 5 runs (291 to 293 atoms): 137 to 280 s each on 16 vCPUs (AMD EPYC, Intel Xeon).", "sketches of the reaction's routes from a model of springs: 8 s on 2 vCPUs (AMD EPYC).", "searches for saddles and their ends with a learned potential, and not DFT (293 atoms): 117 s on one shared H100.", "r²SCAN single point in our DFT code, 3 runs (293 atoms): 75 to 85 s each on 16 vCPUs (AMD EPYC).", "r²SCAN relaxation of a reaction's end in our DFT code, 7 runs (291 to 293 atoms): 146 to 1,011 s each on 16 vCPUs (AMD EPYC, Intel Xeon).", "search of the reaction's routes with the learned potential PET-MAD (293 atoms): 993 s on 16 vCPUs (AMD EPYC).", "r²SCAN elastic band in our DFT code (293 atoms): 1,584 s on 32 vCPUs (AMD EPYC).", "HSE06 relaxation in our DFT code (292 atoms): 342 s on 16 vCPUs (AMD EPYC).", "HSE06 single point with a search for lower states in our DFT code, 5 runs (291 to 293 atoms): 37 to 47 s each on one H200.", "HSE06 relaxation of a reaction's end in our DFT code, 3 runs (291 to 293 atoms): 22 to 26 s each on one H200.", "HSE06 elastic band in our DFT code (293 atoms): 311 s on one H200.", "HISS single point with a search for lower states in our DFT code, 5 runs (291 to 293 atoms): 51 to 87 s each on one H200.", "RPBE single point with a search for lower states in our DFT code, 5 runs (291 to 293 atoms): 109 to 207 s each on 16 vCPUs (AMD EPYC, Intel Xeon).", "r²SCAN+rVV10 single point with a search for lower states in our DFT code, 5 runs (291 to 293 atoms): 169 to 314 s each on 16 vCPUs (AMD EPYC, Intel Xeon).", "LC-ωPBE single point with a search for lower states in our DFT code, 5 runs (291 to 293 atoms): 77 to 96 s each on one H200.", "r²SCAN displacements of hydrogen in our DFT code, 3 runs (293 atoms): 542 to 588 s each on 16 vCPUs (AMD EPYC)."]}